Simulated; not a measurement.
{"formula": "Co2Fe3Sn(PO4)6", "space_group": "P1", "property": "plasma frequency and Fermi velocity", "method": {"name": "r²SCAN+U (U = 2.3 eV on Co and 2.5 eV on Fe)", "program": "The DFT code and BoltzTraP2 26.3.1", "known_error": "In our tests on 28 metals, its plasma frequencies missed the measured ones by 13% in the median and were mostly too high, most of all in the magnets Fe and FeSn, at 1.7 and 2.6 times the measured."}, "notes": ["BoltzTraP2 interpolated the bands from 666 irreducible k-points. The sums over the Fermi surface are at 300 K, without spin–orbit coupling. The plasma frequency is Drude's, unscreened. All electrons are taken to have one mean free path λ, which isn't calculated. Correlations that make electrons heavier are left out.", "These figures depend on the U, and this method can leave a real Mott insulator metallic.", "These are the figures of the magnetic order that is given, and can change much with that order.", "The remaining notes are on the crystal's structure and ground state.", "r²SCAN+U can choose the wrong magnetic order, or give one to a crystal that really has none.", "With a U, an order of the d orbitals can distort a crystal far more than it really does."], "caution": "Some of these results are doubtful; see the notes after them.", "structure": {"cell": {"a": 8.433, "b": 8.455, "c": 8.469, "alpha": 61.03, "beta": 61.09, "gamma": 61.21}, "sites": [["Co", "1a", 0, 0, 0], ["Co", "1a", 0.4946, 0.4952, 0.4966], ["Fe", "1a", 0.1445, 0.147, 0.1449], ["Fe", "1a", 0.353, 0.3553, 0.354], ["Fe", "1a", 0.8541, 0.8558, 0.8533], ["Sn", "1a", 0.6424, 0.6426, 0.6405], ["P", "1a", 0.0466, 0.4504, 0.7514], ["P", "1a", 0.2453, 0.957, 0.546], ["P", "1a", 0.449, 0.7521, 0.0464], ["P", "1a", 0.5467, 0.2464, 0.9568], ["P", "1a", 0.7508, 0.0502, 0.4494], ["P", "1a", 0.9569, 0.5486, 0.2448], ["O", "1a", 0.0004, 0.3933, 0.1751], ["O", "1a", 0.0609, 0.2518, 0.9092], ["O", "1a", 0.089, 0.941, 0.7455], ["O", "1a", 0.1075, 0.5087, 0.3193], ["O", "1a", 0.1761, 0.9976, 0.3913], ["O", "1a", 0.2426, 0.439, 0.592], ["O", "1a", 0.2488, 0.9076, 0.0612], ["O", "1a", 0.319, 0.1093, 0.5035], ["O", "1a", 0.3939, 0.173, 0.998], ["O", "1a", 0.4037, 0.7555, 0.5598], ["O", "1a", 0.4373, 0.5935, 0.2418], ["O", "1a", 0.4867, 0.6831, 0.8914], ["O", "1a", 0.5011, 0.3211, 0.1088], ["O", "1a", 0.5584, 0.405, 0.7557], ["O", "1a", 0.5916, 0.2458, 0.4351], ["O", "1a", 0.6052, 0.8249, 0.9974], ["O", "1a", 0.6826, 0.8942, 0.4854], ["O", "1a", 0.7477, 0.0928, 0.94], ["O", "1a", 0.7548, 0.5604, 0.4033], ["O", "1a", 0.8182, 0.003, 0.608], ["O", "1a", 0.8925, 0.4825, 0.6829], ["O", "1a", 0.9093, 0.063, 0.2513], ["O", "1a", 0.9401, 0.7485, 0.0889], ["O", "1a", 0.9948, 0.6102, 0.819]], "relaxed_in": "r²SCAN+U (U = 2.3 eV on Co and 2.5 eV on Fe)", "starting_structure": "a calculated one from the Alexandria database"}, "values": {"plasma_frequency_eV": 0.34, "rms_fermi_velocity_1e5_m_per_s": 0.49, "resistivity_times_mean_free_path_1e-16_ohm_m2": 233, "lowest_plasma_frequency_eV": 0.18, "highest_plasma_frequency_eV": 0.46, "resistivity_times_mean_free_path_along_best_axis_1e-16_ohm_m2": 135, "resistivity_times_mean_free_path_along_worst_axis_1e-16_ohm_m2": 639, "spin_polarisation_of_current_percent": -99}, "ground_state": {"method": "r²SCAN+U", "program": "dft", "energy_above_hull_meV_per_atom": 46, "magnetic_order": "ferrimagnetic", "kind_of_order_is_decided_in_this_method": false}, "notes_on_the_results": {"notes": ["The plasma frequency is 0.46 eV at 15° from the normal to the bc plane, 0.32 at 6° from c and 0.18 at 7° from the normal to the ac plane, with a root mean square of 0.34.", "The resistivity times λ is 135 × 10⁻¹⁶ Ω m² at 16° from the normal to the bc plane, 257 at 9° from c and 639 at 8° from the normal to the ac plane, with a harmonic mean of 233.", "The mean plasma frequency is 0.03 eV for the majority spin and 0.34 eV for the minority spin, which add in squares. In these sums the two spins have 0.00 and 0.22 states per eV and atom. With one relaxation time, the current's spin polarisation is 99%, in favour of the minority spin.", "A plasma frequency under 0.2 eV may be mostly the k-mesh's noise.", "The remaining notes are on the crystal's structure and ground state.", "The crystal's structure is within 0.1 Å of space group R3.", "The crystal's relaxation began in space group R3 with 36 atoms in the primitive cell, and didn't keep that symmetry.", "The magnetic order is undecided, since the lowest states are too close to rank with confidence.", "The ground state's Fermi level lies about 0.1 eV below a gap of about 2.4 eV, with 1 hole between them for every 36 atoms. A functional without exact exchange, or a high symmetry, can spread out a carrier that the real crystal traps.", "The crystal comes out as a metal with its U, which suits insulators: a U favours moments, and an order of charges or orbitals that would open a gap can be missed."]}, "run_times": {"this_property": ["r²SCAN+U single point with band energies, 6 runs (36 atoms, 6×6×6 k-mesh, spin-polarised): from 4.7 min (bands at 112 k-points) to 8.0 min (bands at 320 k-points) on 16 vCPUs (AMD EPYC), summing to 38 min.", "BoltzTraP2, band interpolation and Boltzmann transport, 3 runs (36 atoms, 15 bands): from 4 s (112 irreducible k-points) to 4 s (666 irreducible k-points) on 4 vCPUs (Intel Xeon), summing to 12 s.", "Together these used 10 vCPU-hours."]}}